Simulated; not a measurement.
{"formula": "La5P4Te", "space_group": "Immm", "property": "electric field gradients and quadrupole couplings", "method": {"name": "r²SCAN+rVV10", "program": "dft", "known_error": "In our tests on 74 crystals, 83 quadrupole couplings of various elements lay typically 10% from the measured ones, and within 25% four times in five, though small ones can be far off."}, "notes": ["The gradients are for atoms at rest. Vzz is the tensor's principal value of largest size. A coupling is the size of eQVzz/h, for the isotope's tabulated quadrupole moment Q (Stone, IAEA, INDC(NDS)-0833, 2021). A site's number counts its element's sites in the structure's order.", "Spin–orbit coupling is left out, which can move the gradients at and beside Te. In our tests it moved some heavy elements' by next to nothing, and Bi's in Bi₂Se₃ by over half."], "caution": "Some of these results are doubtful; see the notes after them.", "values": {"sites": {"La1": {"Vzz_1e21_V_per_m2": 3.46, "asymmetry": 0.23, "Vzz_axis": "along b (towards a neighbouring Te)", "isotope": "139La", "quadrupole_coupling_size_MHz": 17.2, "highest_NQR_line_MHz": 3.67}, "La2": {"Vzz_1e21_V_per_m2": 2.03, "asymmetry": 0.03, "Vzz_axis": "along b (towards a neighbouring P)", "isotope": "139La", "quadrupole_coupling_size_MHz": 10.1, "highest_NQR_line_MHz": 2.17}, "La3": {"Vzz_1e21_V_per_m2": 1.62, "asymmetry": 0.89, "Vzz_axis": "along c", "isotope": "139La", "quadrupole_coupling_size_MHz": 8.06, "highest_NQR_line_MHz": 1.58}, "P1": {"Vzz_1e21_V_per_m2": 0.7, "asymmetry": 0.08}, "P2": {"Vzz_1e21_V_per_m2": 1.04, "asymmetry": 0.52}, "Te": {"Vzz_1e21_V_per_m2": -6.57, "asymmetry": 0.03}}}, "structure": {"cell": {"a": 4.307, "b": 6.152, "c": 21.736}, "sites": [["La", "2a", 0, 0, 0], ["La", "4i", 0, 0, 0.1987], ["La", "4i", 0, 0, 0.3883], ["P", "4j", 0.5, 0, 0.0996], ["P", "4j", 0.5, 0, 0.2971], ["Te", "2d", 0.5, 0, 0.5]], "relaxed_in": "r²SCAN+rVV10", "starting_structure": "a calculated one from the Alexandria database"}, "ground_state": {"method": "r²SCAN+rVV10", "program": "dft", "energy_above_hull_meV_per_atom": 20, "magnetic_order": "none"}, "notes_on_the_results": {"notes": ["At P1, P2 and Te, a coarser mesh of k-points may change the gradient by up to a quarter, or by 0.04 × 10²¹ V/m² where it is small.", "Where the asymmetry is near 1, Vzz's sign and axis say little."]}, "run_times": {"this_property": ["r²SCAN+rVV10 single point with electric field gradients, 2 runs (10 atoms): 13 s (675 k-points) and 23 s (1,620 k-points) on 16 vCPUs (AMD EPYC)."]}}